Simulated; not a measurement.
{"formula": "C16H32N4O8S2", "space_group": "P-1", "property": "spin–orbit splittings at the band edges", "method": {"name": "r²SCAN with spin–orbit coupling", "program": "dft", "known_error": "In our tests on 11 semiconductors with no atom heavier than tellurium, r²SCAN's split-off energies were typically 5% under the measured ones (in Carrier and Wei, arXiv:cond-mat/0403409), while its gaps are usually too narrow, and its spin splittings have had only one test against measurement (Sakano et al., arXiv:1205.3005)."}, "notes": ["The bands, and so the gap, were made self-consistent with spin–orbit coupling, with no atom moved.", "The crystal has an inversion, which with time reversal keeps every level twofold, so no band's spins are split.", "Coordinates of k are in the reciprocal axes of the conventional cell.", "The remaining notes are on the crystal's structure and ground state.", "In a crystal of molecules, the gap in r²SCAN+rVV10 was typically 35 to 45% narrower than by G₀W₀ in our tests."], "values": {"r²SCAN_gap_without_the_coupling_eV": 3.39, "r²SCAN_gap_with_the_coupling_eV": 3.39, "valence_top_at": "near k = (0.08, 0.42, 0.08)", "conduction_bottom_at": "near k = (0.08, 0.42, −0.25)", "valence_spin_splitting_meV": 0, "valence_spin_splitting_coefficient_α_eV_Å": 0, "conduction_spin_splitting_meV": 0, "conduction_spin_splitting_coefficient_α_eV_Å": 0}, "structure": {"cell": {"a": 7.939, "b": 8.086, "c": 9.436, "alpha": 72.05, "beta": 66.9, "gamma": 79.52}, "sites": [["C", "2i", 0.0388, 0.418, 0.4826], ["C", "2i", 0.0359, 0.7374, 0.406], ["C", "2i", 0.1819, 0.733, 0.2674], ["C", "2i", 0.1879, 0.42, 0.3352], ["C", "2i", 0.2227, 0.5024, 0.7863], ["C", "2i", 0.2582, 0.5734, 0.2308], ["C", "2i", 0.2792, 0.3119, 0.7848], ["C", "2i", 0.3275, 0.6268, 0.6298], ["H", "2i", 0.021, 0.1381, 0.5695], ["H", "2i", 0.035, 0.2137, 0.9527], ["H", "2i", 0.0752, 0.5262, 0.8083], ["H", "2i", 0.1167, 0.8231, 0.6376], ["H", "2i", 0.1951, 0.1966, 0.0255], ["H", "2i", 0.2371, 0.8538, 0.1849], ["H", "2i", 0.2147, 0.9866, 0.9105], ["H", "2i", 0.2445, 0.5275, 0.8853], ["H", "2i", 0.2648, 0.2882, 0.682], ["H", "2i", 0.2529, 0.841, 0.729], ["H", "2i", 0.3234, 0.8999, 0.5275], ["H", "2i", 0.3172, 0.5963, 0.5286], ["H", "2i", 0.3568, 0.8202, 0.9017], ["H", "2i", 0.3711, 0.5709, 0.1197], ["H", "2i", 0.4243, 0.2831, 0.7707], ["H", "2i", 0.4723, 0.6214, 0.6125], ["O", "2i", 0.132, 0.1348, 0.2918], ["O", "2i", 0.2347, 0.8626, 0.8991], ["O", "2i", 0.3752, 0.1235, 0.3922], ["O", "2i", 0.4138, 0.2736, 0.1149], ["N", "2i", 0.1726, 0.1882, 0.9291], ["N", "2i", 0.2522, 0.8091, 0.6279], ["S", "2i", 0.2854, 0.2223, 0.2795]], "relaxed_in": "r²SCAN+rVV10", "starting_structure": "a measured one from the Crystallography Open Database"}, "ground_state": {"method": "r²SCAN+rVV10", "program": "dft", "energy_above_hull_meV_per_atom": 125, "magnetic_order": "none"}, "notes_on_the_results": {"notes": ["Without the coupling, the valence edge at the zone-boundary point k = (0, 0.5, 0) has three levels within 185 meV. With it, the second pair of levels there lies 56 meV lower than the first, and the third 185 meV lower. The closest fit to one threefold level has a split-off energy of under 1 meV. That doesn't count as a value, since unrelated levels can fit so small an energy by chance.", "Without the coupling, the conduction edge isn't a threefold level that lies clear of the other bands, so it gets no split-off energy.", "The remaining notes are on the crystal's structure and ground state.", "Its volume ends 6% smaller than in the measured structure from which it began. The calculation leaves out thermal and zero-point expansion."]}, "run_times": {"this_property": ["r²SCAN single point, 2 runs (62 atoms): 9 s (18 k-points) and 19 s (96 k-points) on 16 vCPUs (AMD EPYC).", "r²SCAN single point with band energies, 3 runs (62 atoms, 18 k-points): from 8 s (bands at 15 k-points) to 22 s (bands at 94 k-points) on 16 vCPUs (AMD EPYC), summing to 43 s.", "r²SCAN+SOC single point with band energies (62 atoms, 18 k-points, with a search for the band edges over many further k-points): 55 s on 16 vCPUs (AMD EPYC).", "Together these used 34 vCPU-minutes."]}}